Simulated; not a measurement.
{"formula": "C8H5NO5", "space_group": "P2_1/c", "property": "orbital make-up of the electronic states", "method": {"name": "r²SCAN+rVV10, with Löwdin's projections of the states", "program": "our DFT code", "known_error": "In our tests on 61 crystals, our DFT code and VASP agreed within 0.05 eV on a centre and 1 point on a share nine times in ten, but another choice of orbitals often changes a share by 10 to 60% of itself, and typically moves a centre by 0.1 eV, or by 0.3 for an early metal's d and 0.7 for a metal's p."}, "notes": ["Our DFT code projects the states on free atoms' orbitals, made orthogonal by Löwdin's method, and our own script averages over energy, so counts and shares are approximate.", "A shell's centre is the mean energy of the middle 80% of its filled states, over all its element's atoms, and its marks are the means around their 10% and 90% points. Its count includes its share of the bonds, so a formally empty shell has one too.", "What a shell has below the lowest energy that is counted, as in the 2s bands of N, O and F, is left out, so its count can be short.", "Energies are from the valence-band top, and states are counted down to −12 eV. A shell may have gaps between its marks, so its centre is a mean and needn't be a level. Weight in a distant band can pull a mark far out, and the centre too.", "The shares of the highest filled and the lowest empty state are means over any states that are degenerate with them. Those within 0.3 eV can differ, since a flatter band nearby can outweigh that state.", "The rest of the states lies in shells that aren't named, such as most elements' outer s, or in no orbital, as between the atoms.", "The remaining notes are on the crystal's structure and ground state.", "In a crystal of molecules, the gap in r²SCAN+rVV10 was typically 35 to 45% narrower than by G₀W₀ in our tests."], "values": {"filled_shells": {"C 2p": {"electrons_per_atom": 2.5, "centre_eV": -5.67, "lower_mark_eV": -9.7, "upper_mark_eV": -1.4}, "H 1s": {"electrons_per_atom": 0.7, "centre_eV": -6.07, "lower_mark_eV": -9.4, "upper_mark_eV": -1.9}, "O 2p": {"electrons_per_atom": 4.4, "centre_eV": -4.34, "lower_mark_eV": -8.8, "upper_mark_eV": -1.1}, "N 2p": {"electrons_per_atom": 1.9, "centre_eV": -8.06, "lower_mark_eV": -8.7, "upper_mark_eV": -6.6}}, "shares_within_0.3_eV_of_the_valence_band_top_percent": {"C 2p": 51, "O 2p": 41, "H 1s": 6, "the rest": 2}, "shares_within_0.3_eV_of_the_conduction_band_bottom_percent": {"O 2p": 43, "C 2p": 28, "N 2p": 25, "the rest": 3}, "shares_of_the_highest_filled_state_percent": {"C 2p": 52, "O 2p": 40, "H 1s": 6, "N 2p": 1, "the rest": 2}, "shares_of_the_lowest_empty_state_percent": {"O 2p": 43, "C 2p": 29, "N 2p": 24, "the rest": 3}}, "structure": {"cell": {"a": 7.42, "b": 14.047, "c": 7.065, "beta": 99.81}, "sites": [["C", "4e", 0.0127, 0.0779, 0.2834], ["C", "4e", 0.0335, 0.7463, 0.1409], ["C", "4e", 0.0865, 0.6499, 0.1496], ["C", "4e", 0.1278, 0.2346, 0.798], ["C", "4e", 0.1782, 0.0993, 0.2212], ["C", "4e", 0.2327, 0.1942, 0.2317], ["C", "4e", 0.2863, 0.0263, 0.1441], ["C", "4e", 0.382, 0.1679, 0.727], ["H", "4e", 0.0361, 0.5052, 0.2223], ["H", "4e", 0.1178, 0.6988, 0.594], ["H", "4e", 0.3957, 0.1247, 0.6029], ["H", "4e", 0.4165, 0.0512, 0.1052], ["H", "4e", 0.4939, 0.1567, 0.8468], ["O", "4e", 0.209, 0.1489, 0.7852], ["O", "4e", 0.2393, 0.5565, 0.6225], ["O", "4e", 0.3179, 0.5457, 0.1089], ["O", "4e", 0.3285, 0.6899, 0.0022], ["O", "4e", 0.3795, 0.2322, 0.1742], ["N", "4e", 0.2553, 0.6267, 0.0827]], "relaxed_in": "r²SCAN+rVV10", "starting_structure": "a measured one from the Crystallography Open Database"}, "ground_state": {"method": "r²SCAN+rVV10", "program": "our DFT code", "energy_above_hull_meV_per_atom": 462, "magnetic_order": "none"}, "notes_on_the_results": {"notes": ["The remaining notes are on the crystal's structure and ground state.", "Its volume ends 5% smaller than in the measured structure from which it began. The calculation leaves out thermal and zero-point expansion."]}, "run_times": {"this_property": ["Our DFT code, r²SCAN+rVV10 single point with density of states (76 atoms, 48 k-points, 256-point k-mesh for the density of states): 3.6 min on 16 vCPUs (Intel Xeon)."]}}